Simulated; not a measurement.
{"formula": "CoIr2", "space_group": "Cmcm", "property": "electric field gradients and quadrupole couplings", "method": {"name": "r²SCAN", "program": "dft", "known_error": "These runs use the DFT code's usual PAW data, as the ground state did."}, "notes": ["The gradients are for atoms at rest. Vzz is the tensor's principal value of largest size. A coupling is the size of eQVzz/h, for the isotope's tabulated quadrupole moment Q (Stone, IAEA, INDC(NDS)-0833, 2021). A site's number counts its element's sites in the structure's order.", "Spin–orbit coupling is left out, which can move the gradients at and beside Ir. In our tests it moved some heavy elements' by next to nothing, and Bi's in Bi₂Se₃ by over half.", "The gradients are those of the magnetic state, whose order, uneven filling of the orbitals or slight distortion can give a site a gradient or an asymmetry that the structure's symmetry forbids. Where it makes a site's atoms differ, the largest is given. An NQR line leaves out the hyperfine field of that order, which would split it.", "The remaining notes are on the crystal's structure and ground state.", "r²SCAN puts the magnetic metals Cr, Fe and Co too low in energy beside many of their compounds, so one that has been made can seem unstable, most of all where that element is among its competing phases.", "r²SCAN can give a metal moments that are too large, or that the real one lacks, and can choose the wrong order."], "caution": "Some of these results are doubtful; see the notes after them.", "structure": {"cell": {"a": 3.738, "b": 11.285, "c": 3.768}, "sites": [["Co", "4c", 0, 0.0782, 0.25], ["Ir", "4c", 0, 0.417, 0.25], ["Ir", "4c", 0, 0.7531, 0.25]], "relaxed_in": "r²SCAN", "starting_structure": "a calculated one from the Alexandria database"}, "values": {"sites": {"Co": {"Vzz_1e21_V_per_m2": 3.39, "asymmetry": 0.54, "isotope": "59Co", "quadrupole_coupling_size_MHz": 34.4, "highest_NQR_line_MHz": 7.16}, "Ir1": {"Vzz_1e21_V_per_m2": 8.43, "asymmetry": 0.42, "Vzz_axis": "along a", "isotope": "191Ir", "quadrupole_coupling_size_MHz": 166, "highest_NQR_line_MHz": 85.5}, "Ir2": {"Vzz_1e21_V_per_m2": 5.39, "asymmetry": 0.43, "Vzz_axis": "along b", "isotope": "191Ir", "quadrupole_coupling_size_MHz": 106, "highest_NQR_line_MHz": 54.8}}}, "ground_state": {"method": "r²SCAN", "program": "dft", "energy_above_hull_meV_per_atom": 33, "magnetic_order": "antiferromagnetic"}, "notes_on_the_results": {"notes": ["By Löwdin's projections in the DFT code, Ir1's d orbitals hold 7.93 electrons, and dxy + dx²−y² − (dxz + dyz)/2 − dz² is −0.03, with z along the axis of Vzz; Ir2's d orbitals hold 7.92 electrons, and dxy + dx²−y² − (dxz + dyz)/2 − dz² is −0.03, with z along the axis of Vzz. These counts move charge from anions to cations, so they compare only between sites with like neighbours, and to about 0.03 electron. A positive imbalance makes Vzz more positive, but uneven p orbitals, which aren't counted, often outweigh it.", "The gradient at Ir1 and Ir2 is less sure than the known error says.", "At Co, a coarser mesh of k-points may change the gradient by up to a quarter, or by 0.04 × 10²¹ V/m² where it is small."]}, "run_times": {"this_property": ["r²SCAN single point with electric field gradients (12 atoms, 1,152 k-points, spin-polarised): 2.6 min on 16 vCPUs (Intel Xeon).", "r²SCAN single point with electric field gradients on a coarser k-mesh as a check (12 atoms, 560 k-points, spin-polarised): 35 s on 16 vCPUs (Intel Xeon).", "r²SCAN single point (12 atoms, 640 k-points, spin-polarised): 67 s on 16 vCPUs (AMD EPYC).", "Together these used 68 vCPU-minutes."]}}